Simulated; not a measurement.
{"formula": "DyTm2N3", "space_group": "P-3m1", "property": "effective masses", "method": {"name": "r²SCAN without spin–orbit coupling or phonons, as the bare bands' conductivity masses, averaged over each edge's carriers at 300 K", "program": "Our DFT code and BoltzTraP2 26.3.1"}, "notes": ["A carrier's mass is the harmonic mean over directions.", "The distance to the next band is the least at one k-point, among the states within 0.1 eV of the edge.", "Real 4f levels, which are left out, can lie within the gap, and then take the place of a band edge.", "The remaining notes are on the crystal's structure and ground state.", "Dy and Tm are calculated as trivalent, with their 4f electrons held in the core, so those moments and levels are left out. Their PAW files are pslibrary's, regenerated with an added f projector that was set by agreement with VASP.", "Tm's empty 4f level may really lie below the conduction band, and narrow the gap."], "caution": "Some of these results are doubtful; see the notes after them.", "structure": {"cell": {"a": 3.407, "c": 8.346}, "sites": [["Dy", "1a", 0, 0, 0], ["Tm", "2d", "1/3", "2/3", 0.3352], ["N", "1b", 0, 0, 0.5], ["N", "2d", "1/3", "2/3", 0.8294]], "relaxed_in": "r²SCAN", "starting_structure": "a calculated one from the Open Quantum Materials Database"}, "values": {"electron_mass_mₑ": 0.2, "electron_density_of_states_mass_mₑ": 0.58, "effective_density_of_conduction_states_at_300_K_per_cm3": 1.1e+19, "conduction_bottom_at": "M", "distance_to_the_next_conduction_band_eV": 3.57, "hole_mass_mₑ": 0.48, "hole_masses_by_direction_mₑ": {"in the ab plane": 0.47, "along c": 0.49}, "hole_density_of_states_mass_mₑ": 1.1, "effective_density_of_valence_states_at_300_K_per_cm3": 2.9e+19, "valence_top_at": "Γ", "distance_to_the_next_valence_band_eV": 0.0}, "ground_state": {"method": "r²SCAN", "program": "our DFT code", "energy_above_hull_meV_per_atom": 6, "magnetic_order_without_4f_moments": "none"}, "notes_on_the_results": {"notes": ["Three bands meet at the valence top, to within 5 meV.", "The gap of these bands, 0.45 eV, is well under HSE06's, 0.94, so a light band's mass is probably too light.", "The remaining notes are on the crystal's structure and ground state.", "In r²SCAN, a gap as narrow as this crystal's is often half the real one, or less."], "on_the_method": {"known_error": "These bands' gap is far from HSE06's, which our tests don't cover, and a light band's mass can then be off by a factor of two or more."}}, "run_times": {"this_property": ["Our DFT code, r²SCAN single point with band energies, 6 runs (6 atoms, 243 k-points): from 10 s (bands at 203 k-points) to 17 s (bands at 320 k-points) on 4 vCPUs (Intel Xeon), summing to 84 s.", "BoltzTraP2, band interpolation and Boltzmann transport (6 atoms, 4 bands, 742 irreducible k-points): 39 s on 4 vCPUs (AMD EPYC).", "Together these used 8.2 vCPU-minutes."]}}